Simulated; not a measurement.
{"formula": "Bi2Pd2O7", "space_group": "Fd-3m", "property": "band gap", "method": {"name": "HSE06, without phonons or spin–orbit coupling, but for the values that name the coupling", "program": "dft", "known_error": "We have no test on such crystals, and in our tests on nine compounds of Pd, Pt or Ir without moments, none an oxide, fluoride or chloride, HSE06 missed the measured gap by 0.3 eV on average, either way."}, "notes": ["The change that spin–orbit coupling makes to the gap is from HSE06 made self-consistent with it."], "structure": {"origin_choice": 2, "cell": {"a": 10.387}, "sites": [["Bi", "16c", 0, 0, 0], ["Pd", "16d", 0.5, 0.5, 0.5], ["O", "8a", 0.125, 0.125, 0.125], ["O", "48f", 0.4192, 0.125, 0.125]], "relaxed_in": "r²SCAN", "starting_structure": "a calculated one from the Alexandria database"}, "values": {"band_gap_eV": 1.63, "gap_type": "direct", "valence_top_at": "Γ", "conduction_bottom_at": "Γ", "least_direct_gap_eV": 1.63, "band_gap_with_spin_orbit_eV": 1.52, "least_direct_gap_with_spin_orbit_eV": 1.52}, "ground_state": {"method": "r²SCAN", "program": "dft", "energy_above_hull_meV_per_atom": 27, "band_gap_eV": 0.66, "band_gap_with_spin_orbit_eV": 0.56, "magnetic_order": "none"}, "notes_on_the_results": {"notes": ["The coupling changes the ground state's gap, and its direct gaps on average, by so little that the bands are taken not to be inverted by it."]}, "run_times": {"this_property": ["HSE06 single point (22 atoms, 4×4×4 k-mesh): 34 s on 16 vCPUs (AMD EPYC).", "HSE06+SOC single point (22 atoms, 4×4×4 k-mesh): 2.5 min on 32 vCPUs (AMD EPYC).", "Together these used 91 vCPU-minutes."]}}